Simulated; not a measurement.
{"formula": "WP2", "space_group": "Cmc2_1", "property": "core-level shift in X-ray photoemission", "of": {"line": "P 2p", "reference": "CoP, in space group 62"}, "method": {"name": "r²SCAN without spin–orbit coupling, with a core electron lifted to the Fermi level on one atom in a supercell of 36 atoms, and the valence electrons relaxed (ΔSCF). Our own script subtracts the reference crystal's result", "program": "VASP 6.6.1", "known_error": "In our tests on 43 lines of metals it missed the measured shifts by 0.3 eV on average, and Pd's and Pt's in intermetallics were about 0.6 too high."}, "notes": ["The sites of P are numbered as the structure lists them, and a value without a site is the mean over its atoms.", "A positive shift is a higher binding energy than the reference's. The initial-state part is from the level's depth in the ground state, and the screening part is positive where the hole is screened less well than in the reference. Satellites, vibrations and surfaces are left out.", "The level's depth is from the crystal's own cell, and the screening part from two runs of the supercell with the same settings, with the hole and without. There the hole's atom is a species of its own, and the others may have softer PAW files.", "The reference was calculated at its measured structure.", "The remaining notes are on the crystal's structure and ground state.", "A real form can lie above another if it is made at high pressure or temperature. DFT can also misrank two forms, as r²SCAN puts rutile above anatase, and hcp Co above bcc."], "values": {"binding_energy_from_the_fermi_level_eV": 129.09, "binding_energy_shift_eV": -0.41, "initial_state_part_eV": -0.66, "screening_part_eV": 0.24, "binding_energy_from_the_fermi_level_by_site_eV": {"P1": 128.88, "P2": 129.29}, "binding_energy_shift_by_site_eV": {"P1": -0.62, "P2": -0.21}, "initial_state_part_by_site_eV": {"P1": -0.83, "P2": -0.48}, "screening_part_by_site_eV": {"P1": 0.22, "P2": 0.27}, "counted_from": "the Fermi level", "reference_counted_from": "the Fermi level"}, "structure": {"cell": {"a": 3.184, "b": 11.17, "c": 4.99}, "sites": [["W", "4a", 0, 0.0934, 0], ["P", "4a", 0, 0.2994, 0.1986], ["P", "4a", 0, 0.4308, 0.8815]], "relaxed_in": "r²SCAN", "starting_structure": "a measured one from the Crystallography Open Database"}, "ground_state": {"method": "r²SCAN", "program": "our DFT code", "energy_above_hull_meV_per_atom": 15, "magnetic_order": "none"}, "notes_on_the_results": {"notes": ["The remaining notes are on the crystal's structure and ground state.", "The crystal lies 15 meV per atom above another structure of this formula, one from our own calculations in space group P-6m2."]}, "run_times": {"this_property": ["VASP, r²SCAN ground state with its core levels, 2 runs: 55 s (6 atoms, 1,080 k-points) and 2.0 min (8 atoms, 924 k-points) on 16 vCPUs (AMD EPYC).", "VASP, r²SCAN ΔSCF core-level binding energy from a ground state and a core-hole run, 3 runs: from 8.4 min (36 atoms, 72 k-points) to 20 min (64 atoms, 3×3×3 k-mesh) on 16 vCPUs, summing to 37 min.", "Together these used 11 vCPU-hours.", "Its runs, timed or not, include those on its reference."]}}